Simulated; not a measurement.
{"formula": "HfFeCo2B", "space_group": "P4/mmm", "property": "electric field gradients and quadrupole couplings", "method": {"name": "r²SCAN", "program": "dft", "known_error": "In our tests on 74 crystals, none a known magnet or with a U, 83 quadrupole couplings lay typically 10% from the measured ones, but small ones can be far off, and in four salts with nearly degenerate d orbitals Fe's Mössbauer splittings were mostly 1.6 to 3 times too large."}, "notes": ["The gradients are for atoms at rest. Vzz is the tensor's principal value of largest size. A coupling is the size of eQVzz/h, for the isotope's tabulated quadrupole moment Q (Stone, IAEA, INDC(NDS)-0833, 2021).", "Spin–orbit coupling is left out, which can move the gradients at and beside Hf. In our tests it moved some heavy elements' by next to nothing, and Bi's in Bi₂Se₃ by over half.", "The gradients are those of the magnetic state, whose order, uneven filling of the orbitals or slight distortion can give a site a gradient or an asymmetry that the structure's symmetry forbids. Where it makes a site's atoms differ, the largest is given. An NQR line leaves out the hyperfine field of that order, which would split it.", "The remaining notes are on the crystal's structure and ground state.", "r²SCAN puts the magnetic metals Cr, Fe and Co too low in energy beside many of their compounds, so one that has been made can seem unstable, most of all where that element is among its competing phases.", "r²SCAN can give a metal moments that are too large, or that the real one lacks, and can choose the wrong order."], "caution": "Some of these results are doubtful; see the notes after them.", "values": {"sites": {"Hf": {"Vzz_1e21_V_per_m2": 3.4, "asymmetry": 0.0, "isotope": "177Hf", "quadrupole_coupling_size_MHz": 277, "highest_NQR_line_MHz": 59.4}, "Fe": {"Vzz_1e21_V_per_m2": -3.67, "asymmetry": 0.0}, "Co": {"Vzz_1e21_V_per_m2": 2.04, "asymmetry": 0.88, "isotope": "59Co", "quadrupole_coupling_size_MHz": 20.7, "highest_NQR_line_MHz": 4.06}, "B": {"Vzz_1e21_V_per_m2": -0.02}}}, "structure": {"cell": {"a": 3.825, "c": 3.877}, "sites": [["Hf", "1a", 0, 0, 0], ["Fe", "1c", 0.5, 0.5, 0], ["Co", "2e", 0, 0.5, 0.5], ["B", "1d", 0.5, 0.5, 0.5]], "relaxed_in": "r²SCAN", "starting_structure": "a calculated one from the Alexandria database"}, "ground_state": {"method": "r²SCAN", "program": "dft", "energy_above_hull_meV_per_atom": 269, "magnetic_order": "ferromagnetic", "kind_of_order_is_decided_in_this_method": false}, "notes_on_the_results": {"notes": ["By Löwdin's projections, B's p orbital along the axis of Vzz holds 0.97 electrons, and the two across it 0.98 each on average. These counts move charge from anions to cations, so they compare only between sites with like neighbours, and to about 0.03 electron. In our tests an imbalance of under 0.2 electron followed the gradient poorly.", "At Hf, Fe and Co, a coarser mesh of k-points may change the gradient by up to a quarter, or by 0.04 × 10²¹ V/m² where it is small.", "At B the asymmetry comes out as 0.00, with Vzz along c (towards a neighbouring Fe), and 11B's coupling and highest NQR line as 0.016 and 0.008 MHz. Only Vzz is given as a value, and it shows only that the gradient is near zero, since in a metal so small a one may be mostly the k-mesh's noise.", "Where the asymmetry is near 1, Vzz's sign and axis say little.", "The remaining notes are on the crystal's structure and ground state.", "The magnetic order is undecided, since the lowest states are too close to rank with confidence."]}, "run_times": {"this_property": ["r²SCAN single point with electric field gradients, 2 runs (5 atoms, spin-polarised): 1.9 min (6,750 k-points) and 3.9 min (3,168 k-points) on 16 vCPUs (Intel Xeon).", "r²SCAN single point with electric field gradients, with its SCF unconverged (5 atoms, 3,168 k-points, spin-polarised): 4.5 min on 4 vCPUs (Intel Xeon).", "r²SCAN single point (5 atoms, 1,568 k-points, spin-polarised): 3.6 min on 4 vCPUs (Intel Xeon).", "Together these used 2.1 vCPU-hours."]}}